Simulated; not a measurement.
{"formula": "Y4Pd12Al", "space_group": "Im-3m", "property": "optical response and colour of a metal", "method": {"name": "r²SCAN", "program": "dft", "known_error": "In our tests on 21 metals, its reflectance near 633 nm missed the measured one by 4 percentage points in the median, but by 19 to 28 in copper, TiN and AuAl₂, and in an earlier test by 38 in VN."}, "notes": ["The spectrum is that of independent particles, without local fields or spin–orbit coupling. The free electrons' damping isn't calculated, but taken as 0.1 eV. The transitions between bands are smeared by 0.1 eV, and their lifetimes, which would smooth peaks and dips, are left out.", "A reflectance is a flat surface's at normal incidence, and the colour is that of its mirror reflection in daylight. They and ε are means over polarisations. The film is free-standing and has that mean ε, and the sunlight is AM1.5G. The sphere is far smaller than the wavelength, and a value for a range is a mean over photon energy. The dip is the lowest clear local minimum from 390 to 750 nm, and its place is only rough.", "The lowest plasmon is taken as the first energy at which ε₁ rises through zero with an ε₂ under 2, or under 5 if that zero is sharp. The strongest peak of energy loss can lie far higher. Over 8 eV ε₁ often grazes zero, so the plasmon can be many eV wide, and another zero could have counted. Its energy hasn't been tested against measurement."], "values": {"unscreened_plasma_energy_of_free_electrons_eV": 3.27, "lowest_plasmon_eV": 10.06, "interband_onset_eV": null, "reflectance_percent": {"450 nm": 56, "550 nm": 57, "633 nm": 55, "650 nm": 54}, "permittivity_at_633_nm": {"ε1": 5.9, "ε2": 26}, "dip_in_reflectance": {"wavelength_nm": 650, "reflectance_percent": 54}, "interband_ε2": {"0.5 eV": 18, "0.75 eV": 13, "1 eV": 26, "1.25 eV": 30, "1.5 eV": 37, "2 eV": 26, "3 eV": 14, "5 eV": 7.2}, "colour_CIELAB": {"L*": 80, "a*": -2, "b*": 1, "C*": 2}, "sunlight_absorbed_by_an_opaque_piece_percent": 44, "daylight_through_a_10_nm_film_percent": 17, "absorption_of_a_small_sphere_in_water_um2_per_um3": {"400 to 700 nm": 13, "700 to 1350 nm": 3.4}, "mean_interband_ε2_from_800_to_2500_nm": 25}, "structure": {"cell": {"a": 8.382}, "sites": [["Y", "8c", 0.25, 0.25, 0.25], ["Pd", "12d", 0.25, 0, 0.5], ["Pd", "12e", 0.284, 0, 0], ["Al", "2a", 0, 0, 0]], "relaxed_in": "r²SCAN", "starting_structure": "a guess, made by putting other elements into another crystal's structure, and relaxing or resizing it with learned potentials"}, "ground_state": {"method": "r²SCAN", "program": "dft", "energy_above_hull_meV_per_atom": 0, "magnetic_order": "none"}, "notes_on_the_results": {"notes": ["The mean ε₁ first rises through zero at 0.53 eV, but with an ε₂ of 26 that is too damped to count as a plasmon. The lowest zero that is sharp, or has little loss, is the plasmon at 10.06 eV.", "Up to 8 eV, the mean ε₂ of the transitions between bands has a local peak of 40 at 1.4 eV. It is already over 1 at 0.3 eV, the lowest energy that is looked at, so no onset is given. A clear window, in which it stays under 1 just above the plasmon, is looked for only where the plasmon lies under 5 eV.", "The absorption of a small sphere of it in water has no strong, clear peak between 0.5 and 5 eV, but rises to 74 μm² per μm³ by 5 eV. The sphere's plasmon needs ε₁ near −3.5 and a small ε₂."]}, "run_times": {"this_property": ["r²SCAN single point with independent-particle optics (17 atoms, 6×6×6 k-mesh, 299 bands, k·p interpolation between the k-points): 3.1 min on 4 vCPUs (AMD EPYC)."]}}